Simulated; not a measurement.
{"formula": "CuAlCl4", "space_group": "P-42c", "property": "piezoelectric response", "method": {"name": "r²SCAN, from the Berry phases and stresses of strained cells, the Born charges and the vibrations at Γ, at 0 K", "program": "dft", "known_error": "In our tests of r²SCAN on three crystals like wurtzite, d₃₃ was 2 to 20% from the measured one, and a soft crystal's coefficients, or those whose electrons' and atoms' parts largely cancel, can be much further off."}, "notes": ["The coefficients are the independent ones of one domain, in Voigt's notation, with x along a and y in the plane of a and b. e is for a held strain, and d for a free crystal. Both change sign in the inverted crystal.", "The remaining notes are on the crystal's structure and ground state.", "r²SCAN puts Cu's and Ag's filled d levels too high, so such a compound's gap is typically 1 to 2 eV too narrow, and can close."], "caution": "Some of these results are doubtful; see the notes after them.", "structure": {"cell": {"a": 5.432, "c": 10.016}, "sites": [["Cu", "2e", 0, 0, 0], ["Al", "2b", 0.5, 0, 0.25], ["Cl", "8n", 0.2329, 0.2711, 0.6278]], "relaxed_in": "r²SCAN", "starting_structure": "a calculated one from the Materials Project"}, "values": {"largest_longitudinal_e_C_per_m2": 0.1, "largest_longitudinal_d_pC_per_N": 5.2, "largest_shear_d_pC_per_N": 14.0, "size_of_hydrostatic_d_pC_per_N": 0.0, "largest_longitudinal_g_mV_m_per_N": 129, "largest_thickness_coupling_k2_percent": 0.8, "largest_shear_thickness_coupling_k2_percent": 1.8, "largest_clamped_film_e31f_C_per_m2": 0.08, "largest_harvesting_figure_GPa": 0.19, "e_C_per_m2": {"e14": 0.08, "e36": 0.08}, "d_pC_per_N": {"d14": 6.5, "d36": 14.0}, "elastic_constants_GPa": {"C11": 20.9, "C12": 6.5, "C13": 14.8, "C33": 29.8, "C44": 12.9, "C66": 5.8}}, "ground_state": {"method": "r²SCAN", "program": "dft", "energy_above_hull_meV_per_atom": 0, "magnetic_order": "none"}, "notes_on_the_results": {"notes": ["The longitudinal e is largest in size along (x, y, z) = (0.58, 0.58, 0.58), at +0.10 C/m². Of that, −0.25 comes from the electrons with the atoms held, and +0.35 from the atoms' shifts, to which the vibration at 473 cm⁻¹ (64% Al and 36% Cl, by kinetic energy) gives +0.18.", "A plate's most nearly longitudinal thickness vibration has a coupling k² of up to 0.8%, with the plate's normal along (x, y, z) = (0.64, 0.64, 0.41). Along it, the static permittivity with the cell held is 4.3, and the stiffness against stretching is 26 GPa. A shear thickness vibration's k² is up to 1.8%, with the normal along (x, y, z) = (0.79, 0.00, 0.61). Its motion is along (x, y, z) = (0.00, 1.00, 0.00), with an e of 0.08 C/m² in size and a stiffness at zero field of 8.4 GPa. The static permittivity along that normal is 4.6.", "In a film that its substrate holds in the plane, the transverse coefficient e₃₁,f, which is the charge on its faces for a stretch in the plane, is up to 0.08 C/m² in size, with the film's normal along a. With that normal, e₃₁,f is −0.08 C/m² for a stretch along (x, y, z) = (0.00, 0.71, −0.71), against +0.08 for one across that. Of the −0.08, +0.21 comes from the electrons with the atoms held, and −0.29 from the atoms' shifts, to which the vibration at 473 cm⁻¹ (64% Al and 36% Cl, by kinetic energy) gives −0.23. The harvesting figure e₃₁,f²/ε is up to 0.19 GPa, with the normal along a, where the film's relative permittivity is 4.1.", "In size, the largest longitudinal d is 5.2 pC/N, along (x, y, z) = (0.58, 0.58, 0.58). The largest voltage coefficient g of a plate with electrodes on its faces, which is d over the free crystal's permittivity, both along its normal, is 129 mV m/N, along (x, y, z) = (0.59, 0.59, 0.54). The largest shear coefficient of any cut is 14.0 pC/N in size, with the field along c, and the shear in the plane normal to the field. The crystal isn't polar, so an equal pressure on all sides gives no polarisation.", "The electrons' and the atoms' parts largely cancel, so e and the figures that follow from it are rough."]}, "run_times": {"this_property": ["r²SCAN DFPT Γ-point phonons, permittivity and Born charges with their ground state (12 atoms, 36 k-points, further k-points of its own for the field's response): 62 s on 4 vCPUs (Intel Xeon 6975P-C).", "r²SCAN single point with Berry-phase polarisation, 5 runs (12 atoms, 75 k-points): 14 to 21 s each on 4 vCPUs (Intel Xeon), summing to 92 s.", "Together these used 10 vCPU-minutes."]}}